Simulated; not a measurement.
{"formula": "K2Li3F5", "space_group": "Amm2", "property": "relaxed structure and formation energy", "method": {"name": "r²SCAN", "program": "dft", "known_error": "On oxides and halides in our tests, it missed measured formation enthalpies by 0.07 eV per atom and volumes by 1% on average. Its competing phases and elements may have used any of our builds. Put on one zero, their energies agreed within 0.13 meV per atom in nine of ten, but about one magnetic run in fifty ended in another state."}, "notes": ["A learned potential took the relaxation's first steps, and DFT finished it. No distortion of lower symmetry was looked for, except any that an order of spins or orbitals brings, so the crystal may be unstable against one.", "The hull is built from a list of measured and predicted phases of these elements, in the same method. Most of those were relaxed by a learned potential and then loosely by DFT, which in a few left the potential's cell as it was.", "A label such as K1 counts that element's sites, in the structure's order.", "The formation energy is relative to bcc K, bcc Li and F₂ molecules.", "Our list of phases has no other structure of this formula, so none was compared.", "The gap of a halide in r²SCAN is typically 25 to 35% too narrow, by our tests."], "values": {"formation_energy_eV_per_atom": -3.016, "energy_above_hull_meV_per_atom": 58, "cohesive_energy_eV_per_atom": 4.1, "band_gap_eV": 7.19, "gap_is_direct": true, "least_direct_gap_eV": 7.19, "density_g_per_cm3": 2.47, "volume_Å3_per_atom": 13.04, "magnetic_order": "none", "dimensions_of_bonding": 3, "is_polar": true, "nearest_neighbours_Å": {"Li–F": 1.81, "K–F": 2.64}, "neighbours": {"K1": "7 F (4 at 2.64, 1 at 2.68 and 2 at 2.75 Å) [2 more F at 3.48 Å]", "K2": "7 F (4 at 2.64 and 3 at 2.66 Å)", "Li1": "5 F (1 at 1.81, 2 at 1.96 and 2 at 1.97 Å) [LiF₅ trigonal bipyramid]", "Li2": "4 F (1 at 1.91, 2 at 1.96 and 1 at 1.97 Å) [LiF₄ square]", "Li3": "5 F (1 at 1.95, 2 at 1.97 and 2 at 1.98 Å) [LiF₅ trigonal bipyramid]", "F1": "3 Li (1 at 1.81 and 2 at 1.96 Å) and 2 K at 2.66 Å", "F2": "5 Li (3 at 1.97 and 2 at 1.98 Å)", "F3 and F5": "1 Li at 1.91 to 1.95 Å and 5 K at 2.64 to 2.68 Å", "F4": "4 Li (2 at 1.96 and 2 at 1.97 Å) and 2 K at 2.75 Å"}, "shortest_distances_of_other_pairs_Å": {"Li–Li": 2.7, "K–Li": 2.99, "K–K": 3.52}, "lowest_mixture_of_other_formulas": [{"formula": "LiF", "space_group": "Fm-3m", "share_of_atoms": 0.6, "formation_energy_eV_per_atom": -3.171, "structure_is_from": "the Materials Project"}, {"formula": "KF", "space_group": "Fm-3m", "share_of_atoms": 0.4, "formation_energy_eV_per_atom": -2.929, "structure_is_from": "the Materials Project"}], "energy_above_that_mixture_meV_per_atom": 58}, "structure": {"cell": {"a": 3.517, "b": 3.928, "c": 18.874}, "sites": [["K", "2a", 0, 0, 0], ["K", "2b", 0.5, 0, 0.3598], ["Li", "2a", 0, 0, 0.1582], ["Li", "2a", 0, 0, 0.7566], ["Li", "2b", 0.5, 0, 0.604], ["F", "2a", 0, 0, 0.2542], ["F", "2a", 0, 0, 0.6523], ["F", "2a", 0, 0, 0.858], ["F", "2b", 0.5, 0, 0.112], ["F", "2b", 0.5, 0, 0.5008]], "relaxed_in": "r²SCAN", "before_relaxation": {"source": "a calculated one from the Alexandria database", "space_group": "Amm2", "cell": {"a": 3.591, "b": 3.992, "c": 19.324}, "sites": [["K", "2a", 0, 0, 0], ["K", "2b", 0.5, 0, 0.3602], ["Li", "2a", 0, 0, 0.1592], ["Li", "2a", 0, 0, 0.7581], ["Li", "2b", 0.5, 0, 0.6047], ["F", "2a", 0, 0, 0.2557], ["F", "2a", 0, 0, 0.6539], ["F", "2a", 0, 0, 0.8595], ["F", "2b", 0.5, 0, 0.1121], ["F", "2b", 0.5, 0, 0.5009]]}}, "notes_on_the_results": {"notes": ["Through its 5 F, Li1 shares edges with 6 Li, and corners with 4 Li (Li–F–Li 127 to 174°). Through its 4 F, Li2 shares edges with 2 Li, and corners with 4 Li (Li–F–Li 117 to 177°). Through its 5 F, Li3 shares edges with 4 Li, and corners with 6 Li (Li–F–Li 117 to 171°). That count leaves out K.", "The relaxed crystal is itself among the listed phases, one from Alexandria.", "No moments survive from a start with parallel spins.", "The band gap is direct, at Γ."]}, "run_times": {"relaxation_and_ground_state": ["The learned potential PET-MAD, first guess at the structure, which DFT may not use (10 atoms): 13 s on 4 vCPUs (AMD EPYC).", "r²SCAN single point, 2 runs (10 atoms): 12 s (80 k-points, spin-polarised) and 18 s (288 k-points) on 4 vCPUs (Intel Xeon).", "r²SCAN relaxation (10 atoms, 80 k-points, 4 steps): 11 s on 4 vCPUs (Intel Xeon).", "r²SCAN single point with band energies, 2 runs (10 atoms, 80 k-points): 15 s (bands at 14 k-points) and 33 s (bands at 96 k-points) on 4 vCPUs (Intel Xeon).", "Together these used 6.8 vCPU-minutes."]}}